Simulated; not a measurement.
{"formula": "Y6Se5S", "space_group": "C2/m", "property": "orbital make-up of the electronic states", "method": {"name": "r²SCAN, with Löwdin's projections of the states", "program": "our DFT code", "known_error": "In our tests on 61 crystals, our DFT code and VASP agreed within 0.05 eV on a centre and 1 point on a share nine times in ten, but another choice of orbitals often changes a share by 10 to 60% of itself, and typically moves a centre by 0.1 eV, or by 0.3 for an early metal's d and 0.7 for a metal's p."}, "notes": ["Our DFT code projects the states on free atoms' orbitals, made orthogonal by Löwdin's method, and our own script averages over energy, so counts and shares are approximate.", "A shell's centre is the mean energy of the middle 80% of its filled states, over all its element's atoms, and its marks are the means around their 10% and 90% points. Its count includes its share of the bonds, so a formally empty shell has one too.", "Energies are from the Fermi level, and states are counted down to −17 eV. A shell may have gaps between its marks, so its centre is a mean and needn't be a level. Weight in a distant band can pull a mark far out, and the centre too.", "Densities of states are of both spins, and are converged to about 5%, except beside narrow peaks and in dips. Those at the Fermi level are averaged over about 0.1 eV, so beside a steep edge they take in its tail.", "The rest of the states lies in shells that aren't named, such as most elements' outer s, or in no orbital, as between the atoms. Most metals' empty p shells aren't projected on, so their neighbours' counts and shares take in part of that weight.", "The d shell of Y is wide enough to take in part of the neighbours' states, so its weight in the filled states and at the Fermi level can be too high.", "These states are calculated without spin–orbit coupling, which would split Se 4p."], "structure": {"cell": {"a": 7.024, "b": 12.164, "c": 7.016, "beta": 109.31}, "sites": [["Y", "4i", 0.2695, 0, 0.7356], ["Y", "8j", 0.2314, 0.3451, 0.7322], ["Se", "2a", 0, 0, 0], ["Se", "4g", 0, 0.3271, 0], ["Se", "4h", 0, 0.1656, 0.5], ["S", "2d", 0, 0.5, 0.5]], "relaxed_in": "r²SCAN", "starting_structure": "a calculated one from the Alexandria database"}, "values": {"filled_shells": {"Y 4d": {"electrons_per_atom": 2.2, "centre_eV": null, "lower_mark_eV": null, "upper_mark_eV": -0.4}, "Se 4p": {"electrons_per_atom": 4.6, "centre_eV": -5.07, "lower_mark_eV": -6.3, "upper_mark_eV": -4.1}, "S 3p": {"electrons_per_atom": 4.4, "centre_eV": -5.84, "lower_mark_eV": -6.6, "upper_mark_eV": -5.0}}, "states_at_the_fermi_level_per_eV_per_atom": 0.3, "mean_states_per_eV_per_atom_in_ranges_from_the_fermi_level": {"−1.5 to 0 eV": 0.31, "−0.3 to 0 eV": 0.35, "0 to 0.3 eV": 0.3, "0 to 1.5 eV": 0.6}, "shares_at_the_fermi_level_percent": {"Y 4d": 85, "Se 4p": 7, "S 3p": 1, "the rest": 8}, "states_at_the_fermi_level_per_eV_per_atom_of_its_element": {"Y 4d": 0.5, "Se 4p": 0.047, "S 3p": 0.023}}, "ground_state": {"method": "r²SCAN", "program": "our DFT code", "energy_above_hull_meV_per_atom": 0, "magnetic_order": "none"}, "notes_on_the_results": {"notes": ["Part of Y 4d lies far down, among the s bands, which pull its lower mark down to −10.8 eV, and can pull its centre too, which comes out at −3.69 eV, so neither is given as a value.", "Within 1.5 eV of the Fermi level the density of states, per eV and atom and averaged over about 0.1 eV, is highest (0.92) at the upper end of that range. Within 1.5 eV of the Fermi level it is lowest (0.13) at the lower end of that range."]}, "run_times": {"this_property": ["Our DFT code, r²SCAN single point with density of states (12 atoms, 6×6×6 k-mesh, 1,210-point k-mesh for the density of states): 55 s on 16 vCPUs (AMD EPYC)."]}}